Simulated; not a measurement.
{"formula": "Tl2Cr2AsS6", "space_group": "C2/m", "property": "magnetocrystalline anisotropy and orbital moments", "method": {"name": "r²SCAN with spin–orbit coupling, in the projected form, by second variation", "program": "dft", "known_error": "On insulators with first-row d³ or high-spin d⁵ ions in our tests, it missed the measured anisotropy by up to 0.35 meV per magnetic atom. On eight of those in the DFT code, second variation missed by up to 0.13 meV, which was half of that crystal's measured value, and gave the wrong sign for one with a tiny anisotropy. r²SCAN has no unique form for spins that can tilt. On 60 random magnets with small cells, in the DFT code but with older PAW data and coarser k-meshes, the spin–orbit part in its multicollinear form, which we trust less, differed from the projected form's by a median of 21%, and had the other sign for 6. In the projected form, second variation came within 10% of self-consistent runs for 56 of the 58 of those that had both."}, "notes": ["These values belong to the calculated collinear order, which may well not be the real one, and another order would have others.", "The anisotropy is for 0 K, and includes the dipolar energy. We haven't tested the orbital moments against measurements.", "An element's sites are numbered as they come in the structure.", "The remaining notes are on the crystal's structure and ground state.", "r²SCAN can choose the wrong magnetic order, or give one to a crystal that really has none."], "caution": "Some of these results are doubtful; see the notes after them.", "structure": {"cell": {"a": 6.168, "b": 10.675, "c": 7.711, "beta": 105.09}, "sites": [["Tl", "4g", 0, 0.165, 0], ["Cr", "4h", 0, 0.3324, 0.5], ["As", "2c", 0, 0, 0.5], ["S", "4i", 0.2861, 0, 0.3258], ["S", "8j", 0.2279, 0.1696, 0.6745]], "relaxed_in": "r²SCAN", "starting_structure": "a calculated one from the Alexandria database"}, "values": {"anisotropy_constant_MJ_per_m3": 0.007, "anisotropy_energy_meV_per_magnetic_atom": 0.0054, "easy_axis": "[1 0 0.14]", "hard_axis": "[0.11 0 1]", "direction_is_clear_of_the_known_error": false, "orbital_moments_μB": {"spins along [1 0 0.14]": {"Cr": -0.021}, "spins along b": {"Cr": -0.02}}}, "ground_state": {"method": "r²SCAN", "program": "dft", "energy_above_hull_meV_per_atom": 22, "magnetic_order": "antiferromagnetic", "kind_of_order_is_decided_in_this_method": false}, "notes_on_the_results": {"notes": ["In the calculated order, spins are parallel out to 7.13 Å, and opposed in all of the Cr–Cr pairs at 7.72 Å and in all at 8.50 Å. The real crystal's pattern can be another.", "Spin–orbit coupling is added to the collinear state by second variation. In r²SCAN the spin moments within atomic spheres are Cr ±2.64, As ±0.03, S1 ±0.10, S2 ±0.10 μB. Without spin–orbit coupling, and on a rough k-mesh, the gap is about 0.7 eV.", "The easiest direction comes out as [1 0 0.14]. Spins along b cost 0.0054 meV per magnetic atom more, and along [0.11 0 1], the hardest, 0.1093. The barrier between the first two is K = 0.0070 MJ/m³, to within about 0.0023 from the k-points and their smearing. K is less than semilocal functionals usually miss by in an insulator, so which direction is easier isn't settled.", "In meV per magnetic atom, the energy along b less that along [1 0 0.14] is made of +0.0060 from spin–orbit coupling in second variation and −0.0006 from the dipolar fields between the atoms (without a sample's shape). Half the change in each element's spin–orbit energy is Tl −0.0136, Cr +0.0122, As −0.0009, S +0.0077. That splits what two elements cause together equally between them, and would add up to the first part if second order were exact.", "Orbital moments are means over a site's atoms, projected on orthogonalised (Löwdin) atomic orbitals, in second variation, and positive where parallel to the atom's spin.", "The elements' parts nearly cancel, so second variation may be far off a self-consistent result.", "The dipolar part is summed over the spin density of the run without spin–orbit coupling. It leaves out each atom's field on itself, taking an atom to be all the points that lie nearest to it. With touching spheres as the atoms, it would be −0.0005 meV per magnetic atom, in place of −0.0006.", "In its projected form, r²SCAN sees the spin density only along the direction that is being tested, so a tilt of the spins away from that direction has no exchange field.", "The finest k-mesh has 360 points, with a smearing of 0.05 eV. The directions are compared by their free energies at that smearing. The PAW data and the cutoff, of 528 eV, are the defaults of the DFT code.", "The remaining notes are on the crystal's structure and ground state.", "The magnetic order is undecided, since the lowest states are too close to rank with confidence.", "The gap depends on the order: in r²SCAN and on the same k-points, another state, with a net moment of 5.0 μB per formula unit, has a gap that is 0.21 eV narrower.", "Without a U, the gap in r²SCAN of a compound with moments on an open d shell can be several times too narrow."]}, "run_times": {"this_property": ["r²SCAN single point (22 atoms, 45 k-points, spin-polarised): 45 s on 8 vCPUs (Intel Xeon).", "NumPy and SciPy, dipolar sum over the spin density: 17 s on 8 vCPUs (Intel Xeon).", "r²SCAN single point with force-theorem magnetic anisotropy, continued from the converged state (22 atoms, 45 k-points, 360-point k-mesh for the non-self-consistent bands, spin-polarised): 8.2 min on 8 vCPUs (Intel Xeon).", "Together these used 74 vCPU-minutes."]}}